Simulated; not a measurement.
{"property": "core-level binding energies and their shifts (XPS)", "surface": "amorphous Al₂O₃ with 7.2 F per nm²", "species": "HCl (hydrogen chloride), adsorbed whole. Its Cl is bonded to 1 Al of the surface. It donates 1 hydrogen bond. Within the slab 1 Al–F bond opened.", "structure_from": "r²SCAN+rVV10 in our DFT code relaxed it, after a search with a learned potential. It's the lowest structure found in which the adsorbate stays whole, and its reactions, which may lead lower, weren't searched for. In that functional it lies at -0.68 eV from the clean slab and the free adsorbate.", "series": ["Core levels after adsorption of the hydrides of Si, P, S and Cl on amorphous Al₂O₃ with 7.2 F per nm², changing the element", "Core levels after adsorption of the hydrogen halides on amorphous Al₂O₃ with 7.2 F per nm², changing the halogen", "Core levels after adsorption of chlorinating gases on amorphous Al₂O₃ with 7.2 F per nm², changing the gas", "Core levels after adsorption of HCl on amorphous Al₂O₃, changing how the surface is ended"], "slab": "The slab was cut from a glass that the learned potential PET-MAD-S 1.6 quenched from the melt, and that r²SCAN+rVV10 relaxed to zero stress. Its lower part is held, and carries three split water molecules. That potential placed the water, and annealed the slab, and r²SCAN+rVV10 then chose among several forms. The top's F atoms took the places of the hydroxyls from four split water molecules. Here its cell has 36 Al, 53 O, 8 F, 7 H and Cl in all, on 1.11 nm², which makes 0.90 of the added species per nm². This is one patch of 1.1 nm² of one glass, whose sites differ from each other and from other patches'. The clean face is metastable, as a rearranged form of a slab of 103 atoms lies about 1.2 eV lower in r²SCAN+rVV10.", "definition": "A binding energy is the energy that takes one electron out of that atom's core shell, with the other electrons relaxed and the nuclei held, as in the main line of an X-ray photoelectron spectrum (XPS). It counts from the clean face's vacuum level, with the substrate's own lines held where they are on the clean face, as spectra are aligned in practice. A measured spectrum counts from the sample's Fermi level, and so lies several eV lower, so it's the distances between the lines here, the substrate's included, that compare with one. A shift is this line less the other, so that a positive one is a higher binding energy. Its initial-state part is the change in the depth of the shell's Kohn–Sham level without a hole, and its final-state part is the rest, which is negative where the hole is better screened. Satellites, multiplets and vibrations are left out.", "method": "Plane-wave PAW DFT in VASP 6.6.1, in r²SCAN, HSE06 and PBEsol, all on that one structure, with a cutoff of 450 eV, real-space projectors, Gaussian smearing of 0.05 eV, the Γ point, and the Coulomb kernel cut off across the vacuum. The PAW files are Al_GW, O, F, H and Cl_GW. Each energy is the difference of two self-consistent total energies, with and without the hole (ΔSCF). The hole is spherical and has no spin, and the rest of the core is frozen. The runs have no spin. The electron leaves the slab. Our own classical correction turns the thin slab, with a hole in every cell, into a thick solid with one hole. It treats the hole as a charge in a layered dielectric (after Komsa and Pasquarello, Phys. Rev. Lett. 110, 095505, 2013), whose permittivity is the slab's own answer to a field in r²SCAN. With a hole the bands' fillings are held, with few or no empty bands, so VASP's warnings of too few bands and of their order are expected. The energy is minimised until a step gains under 3 meV, or for at most 16 steps (twice, if those still gain over 30), in PBEsol from the ground state's orbitals, and then in each other functional from the last one's. That aims at the state which grows out of the ground state, though where the hole pulls an empty level down, electrons can drift into it. Charges are Bader's, from critic2, and count the hole's own. They're only a rough guide to a shift, since a hole makes its atom's basin swell, and the border between two atoms of one element moves easily. So a species' gain of Bader electrons overstates what the hole draws from the slab, most of all where its atom is bonded to the surface. A bond here is a distance within about 0.4 Å of the sum of two covalent radii.", "scale": "The calculation gives only differences, so each functional is made to match one measured line of each element, which no shift depends on: Cl 2p3/2 at 207.39 eV in HCl gas (as given by Beach, 1985); Al 2p3/2 at 72.7 eV from the Fermi level in aluminium (as given by Preobrajenski et al., 2021), with HSE06 made to match r²SCAN on AlCl3 gas instead; F 1s at 694.31 eV in HF gas (as given by Beach, 1985); O 1s at 539.9 eV in H2O gas (as given by Ozaki et al., 2016). ", "known_errors": "Our lab check was on OH, water and small molecules on oxides, half of them on TiO₂. r²SCAN missed 14 measured shifts between two lines of one element in one sample by 0.30 eV on average, or 11% of their mean size (HSE06 by 0.31 eV and PBEsol by 0.29 eV), and by 1.1 at most, and had the right sign in 14 of the 14 of 0.2 eV or more. It missed 4 distances between lines of unlike elements by 0.34 eV on average, or 0.16% (HSE06 by 0.26 eV and PBEsol by 0.53 eV), and by 0.5 at most. That met our own marks. It had no case like this one, with such a species on this sort of substrate, so these values' errors may be larger. The scale of Al is set in a metallic crystal, and carries over to other materials less well. On such scales r²SCAN's binding energies of gases were off from measurements by -0.1 to +0.1 eV for Sn, -1.2 to -0.3 eV for Ti, -1.1 to -0.3 eV for Cr, +0.3 to +0.4 eV for Fe and +0.2 to +0.9 eV for Co (at most 0.3%), and no other element was tested. A distance between such a line and another element's has that error too, and shifts between like compounds should be surer. On the molecules by which we chose the PAW files, r²SCAN's shifts differed on average from those of all-electron PySCF, whose whole core relaxes, by 0.09 eV for Cl (3%; 7 molecules; 0.03 eV in the final-state part alone), 0.15 eV for Al (6%; 6 molecules; 0.09 eV in the final-state part alone), 0.03 eV for F (3%; 8 molecules; 0.01 eV in the final-state part alone) and 0.03 eV for O (2%; 8 molecules; 0.05 eV in the final-state part alone). In tests on a few insulators and semiconductors, a line moved by 0.03 eV on average and 0.16 at most with the holes twice as far apart, at the same coverage (21 holes, in PBEsol); by 0.03 eV on average and 0.10 at most with a thicker slab (9 holes, in PBEsol); by 0.01 eV on average and 0.08 at most with a finer k-mesh (15 holes, in PBEsol); by 0.03 eV on average and 0.13 at most with a cutoff of 600 eV and exact projectors (9 holes, in r²SCAN). Between our thin slabs of one compound, the distance of the substrate's own lines from each other varies by up to about 0.4 eV (0.7 in SrTiO₃). No shift of a surface species from a free molecule was checked against measurements, and such a one also has the error of the face's vacuum level. The lines are for this coverage, and include the field of the species in the other cells. In three PBEsol tests outside metals, a quarter of the coverage moved a line by 0.14 to 0.37 eV, or 14 to 27% of the species' change to the vacuum level. A line also depends on its structure: bonds 0.02 Å shorter moved one molecule's Hf 4f by 0.22 eV.", "substrate": {"about": "Its own lines are of a hole on one atom near the clean slab's middle, which is only 5 Å under its outermost atoms, moved by their initial-state shifts to the mean of that element's atoms there.", "binding_energy_eV": {"Al 2p3/2": {"r²SCAN": 81.18, "HSE06": 81.2, "PBEsol": 80.92}, "O 1s": {"r²SCAN": 537.72, "HSE06": 537.72, "PBEsol": 537.74}}, "standard_deviation_of_those_atoms'_levels_in_r²SCAN_eV": {"Al": 0.41, "O": 0.36}, "electronic_permittivity_in_the_slab's_middle_in_r²SCAN": 2.7, "change_of_the_vacuum_level_from_the_clean_face's_in_r²SCAN_eV": -0.01}, "lines": [{"line": "Cl 2p3/2", "atom": "Cl1", "which_is": "Cl in HCl, bonded to H, and to Al of the surface", "atoms_like_it_with_itself": 1, "bond_lengths_ang": {"H": [1.36], "surface Al": [2.48]}, "hydrogen_bonds": ["donated to F, 1.54 Å from the H"], "height_over_the_clean_face's_outermost_heavy_atom_ang": 0.6, "binding_energy_eV": {"r²SCAN": 207.09, "HSE06": 207.13, "PBEsol": 207.01}, "shifts": [{"from": "free HCl's Cl bonded to H", "eV": {"r²SCAN": -0.29, "HSE06": -0.26, "PBEsol": -0.38}, "initial-state_part_in_r²SCAN_eV": 1.26, "final-state_part_in_r²SCAN_eV": -1.55}], "in_r²SCAN": {"bader_charge_without_and_with_the_hole_e": [-0.51, 0.16], "species'_gain_of_bader_electrons_with_the_hole": 0.17, "correction_for_the_hole's_images_already_included_eV": 3.03}}, {"line": "Al 2p3/2", "atom": "Al2", "which_is": "surface Al bonded to F and 4 O, and to Cl of the species", "atoms_like_it_with_itself": 1, "bond_lengths_ang": {"F": [1.81], "O": [1.83, 1.86, 1.92, 2.09], "species Cl": [2.48]}, "height_over_the_clean_face's_outermost_heavy_atom_ang": -1.8, "binding_energy_eV": {"r²SCAN": 81.93, "HSE06": 81.94, "PBEsol": 81.59}, "shifts": [{"from": "the substrate's own line", "eV": {"r²SCAN": 0.75, "HSE06": 0.74, "PBEsol": 0.67}, "initial-state_part_in_r²SCAN_eV": 0.64, "final-state_part_in_r²SCAN_eV": 0.11}], "in_r²SCAN": {"bader_charge_without_and_with_the_hole_e": [2.52, 2.91], "correction_for_the_hole's_images_already_included_eV": 2.72}}, {"line": "F 1s", "atom": "F3", "which_is": "surface F bonded to Al", "atoms_like_it_with_itself": 1, "bond_lengths_ang": {"Al": [1.7]}, "hydrogen_bonds": ["accepted from Cl, 1.54 Å from the H"], "height_over_the_clean_face's_outermost_heavy_atom_ang": 0.4, "binding_energy_eV": {"r²SCAN": 691.97, "HSE06": 691.89, "PBEsol": 691.94}, "in_r²SCAN": {"bader_charge_without_and_with_the_hole_e": [-0.82, -0.01], "correction_for_the_hole's_images_already_included_eV": 2.98}}, {"line": "Al 2p3/2", "atom": "Al4", "which_is": "surface Al bonded to F and 3 O", "atoms_like_it_with_itself": 1, "bond_lengths_ang": {"F": [1.65], "O": [1.76, 1.84, 1.86]}, "height_over_the_clean_face's_outermost_heavy_atom_ang": -1.6, "binding_energy_eV": {"r²SCAN": 81.02, "HSE06": 81.05, "PBEsol": 80.78}, "shifts": [{"from": "the substrate's own line", "eV": {"r²SCAN": -0.16, "HSE06": -0.15, "PBEsol": -0.14}, "initial-state_part_in_r²SCAN_eV": -0.62, "final-state_part_in_r²SCAN_eV": 0.46}], "in_r²SCAN": {"bader_charge_without_and_with_the_hole_e": [2.49, 2.96], "correction_for_the_hole's_images_already_included_eV": 2.72}}], "agreement_of_the_functionals": {"shifts_whose_sign_they_agree_on": 3, "shifts_whose_sign_they_disagree_on": 0, "their_mean_span": "0.07 eV, or 19% of the shifts' mean size"}, "clean_face's_top_atoms'_binding_energies_in_r²SCAN_eV": ["F bonded to 2 Al, 0.0 Å deep: 692.31", "F bonded to 2 Al, 1.3 Å deep: 693.33", "Al bonded to 2 F and 2 O, 1.0 Å deep: 81.18", "Al bonded to 2 F and 2 O, 2.4 Å deep: 81.94", "F bonded to Al, 0.5 Å deep: 690.53", "F bonded to Al, 1.5 Å deep: 691.86", "Al bonded to 2 F and 3 O, 1.5 Å deep: 81.08", "Al bonded to F and 4 O, 2.0 Å deep: 82.10", "Al bonded to 4 O and 2 F, 2.7 Å deep: 81.97", "Al bonded to 4 O, 2.9 Å deep: 80.53", "Al bonded to 4 O, 2.7 Å deep: 81.53"], "structure": {"about": "In Å, with z along the outward normal. The atoms with lines are numbered, and the rest of the species and the slab's nearest atoms follow.", "cell_ang": [[10.363, 0.0, 0.0], [-0.074, 10.699, 0.0], [0.0, 0.0, 22.0]], "atoms": ["Cl1 0.00 0.00 0.00", "Al2 0.39 0.38 -2.42", "F3 1.18 -2.62 -0.27", "Al4 0.64 -4.90 -2.26", "H 0.48 -1.27 -0.07", "F 0.94 -5.62 -0.81", "Al 2.22 -2.52 -1.61", "O -0.43 -3.56 -2.65", "F 1.71 1.51 -1.91", "O -1.10 -0.61 -2.78", "O -0.60 -5.97 -3.11", "O 2.22 -4.03 -2.67", "O 1.48 -1.12 -2.44", "O -0.81 1.79 -2.93", "O 1.32 0.70 -4.26", "Al -1.55 -4.54 -3.82", "Al -2.16 0.68 -3.38", "F 3.82 -2.29 -1.23", "Al 2.27 -0.94 -4.09", "Al 2.68 1.73 -3.41", "Al -0.62 -2.09 -3.56", "O 1.62 -7.39 -3.79", "Al -0.17 -7.50 -3.82", "O -0.26 -4.68 -5.29", "O 0.76 -1.99 -4.67", "O 3.63 0.21 -3.31", "Al 3.53 -4.01 -4.00"]}, "run_times": ["the ground state of a slab in VASP, in PBEsol and then r²SCAN and then HSE06, with its answer to a field (105 atoms): 636 s on 16 vCPUs (AMD EPYC).", "a core hole of a slab in VASP, in PBEsol and then r²SCAN and then HSE06, 4 runs (105 atoms): 231 to 337 s each on 16 vCPUs (AMD EPYC, Intel Xeon)."]}